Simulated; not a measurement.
{"formula": "BaTiO3", "space_group": "R3m", "property": "a dopant's or impurity's charge states, levels and formation energy", "of": {"defect": "Sb on Ti's site"}, "series": ["Guests on Ti's site in BaTiO3 (R3m)", "Sb on Ti's site in different crystals"], "results": {"r²SCAN": {"method": {"name": "r²SCAN supercell at one k-point, searched from several starting structures in PBEsol, corrected for its size, and set against HSE06's band edges, with the energies of the states that are stable or nearly so from a larger supercell of 130 atoms", "program": "VASP 6.6.1 for the supercells and the alignment of the band edges, and our DFT code for the host's permittivities, gap in HSE06 and competing phases, with our own scripts for the search, the relaxations and the size correction", "known_error": "As it's run here, 16 levels of single donors were 0.12 eV from measured ones on average, or 39% of their mean depth. It gave no value for 4 more, which may be the harder ones. The tests of the method as it's run here weren't blind: the calculation, and our rules for which values count, were refined after results on those cases had been seen, though nothing was fitted to them. With earlier builds and no larger supercell, a blind test missed our pass mark on 20 donors, whose depths were 0.15 eV from measured ones on average (75% of the mean depth). Formation energies were checked only for 8 interstitial 3d metals in Si, and were 0.43 eV (16%) from measured ones on average, and mostly too low.", "formation_energies": "They are VASP's, all raised by 0.17 eV, which is our DFT code's difference from it on single points at a charge of +1, each with its own elements. That is because VASP's PAW files here are lighter."}, "values": {"host_band_gap_in_HSE06_eV": 3.96, "stable_charges": null, "transition_levels": [{"charges": "+1/0", "above_valence_band_eV": null, "below_conduction_band_eV": null}], "formation_energy_with_fermi_level_at_valence_band_top_eV": {"+1": 2.99, "0": null}, "formation_energy_with_fermi_level_in_mid_gap_eV": 4.97, "growth_for_these_energies": {"chemical_potentials_from_elements_at_0_K_eV": {"Sb": 0.0, "Ti": 0.0}}, "unpaired_electrons": {"+1": 0, "0": 1}}, "bader_charges": {"method": "Bader's partition of r²SCAN's density in our DFT code, on VASP's structures and spins, in units of e. They are usually much smaller than formal charges.", "by_the_cell's_charge": {"+1": {"guest": 3.05, "atom_that_it_replaces": 2.3, "nearest_neighbours": [{"element": "O", "count": 6, "mean_charge": -1.35, "in_the_perfect_crystal": -1.29}]}, "−1": {"guest": 2.08, "atom_that_it_replaces": 2.3, "nearest_neighbours": [{"element": "O", "count": 6, "mean_charge": -1.3, "in_the_perfect_crystal": -1.29}]}}}, "second_code": {"method": "Our DFT code repeated the stable states in r²SCAN as single points on VASP's structures and spins, with its own PAW files and its own energies of the elements. It then searched each for a lower electronic state, with the spin free and the atoms held. The structures, the band edges, any change in a larger supercell and any hydrogen-like estimate are taken from the first calculation, so those aren't checked.", "formation_energy_from_the_elements_in_mid_gap": {"VASP_eV": 4.8, "dft_eV": 4.97, "difference_as_percent": 3.5}, "search_by_charge": {"+1": "It found no state more than 0.05 eV lower.", "−1": "It found no state more than 0.05 eV lower."}}}, "HSE06": {"method": {"name": "HSE06 supercell at one k-point, with the atoms relaxed from where r²SCAN left them after a search in PBEsol, and corrected for its size, with r²SCAN's changes of energy in a larger supercell of 130 atoms", "program": "Our DFT code, after the semilocal runs in VASP 6.6.1, with our own scripts for the search, the relaxations and the size correction", "known_error": "As it's run here, 19 levels of single donors were 0.10 eV from measured ones on average, or 32% of their mean depth. It gave no value for 1 more, which may be the harder ones. The tests of the method as it's run here weren't blind: the calculation, and our rules for which values count, were refined after results on those cases had been seen, though nothing was fitted to them. With an earlier build of VASP, no larger supercell and the atoms held, a blind test missed our pass mark on 20 donors, whose depths were 0.13 eV from measured ones on average (59% of the mean depth)."}, "values": {"host_band_gap_eV": 4.16, "stable_charges": null, "transition_levels": [{"charges": "+1/0", "above_valence_band_eV": 3.49, "below_conduction_band_eV": 0.66}, {"charges": "0/-1", "above_valence_band_eV": null, "below_conduction_band_eV": null}], "capture_of_a_carrier": {"charge_before": 0, "captures": "hole", "zero_phonon_line_eV": 3.49, "relaxation_energy_eV": 0.94, "mean_phonon_energy_meV": 80, "huang_rhys_factor": 11.7, "classical_barrier_to_nonradiative_capture_eV": 1.75, "emission_peak_if_radiative_eV": 2.56, "emission_width_at_300_K_eV": 0.67}}}, "DD-RSH-CAM": {"method": {"name": "DD-RSH-CAM supercell at one k-point, with the atoms relaxed from where r²SCAN left them after a search in PBEsol, and corrected for its size, with r²SCAN's changes of energy in a larger supercell of 130 atoms", "program": "Our DFT code, after the semilocal runs in VASP 6.6.1, with our own scripts for the search, the relaxations and the size correction", "known_error": "As it's run here, 20 levels of single donors were 0.15 eV from measured ones on average, or 50% of their mean depth, and mostly too deep. The tests of the method as it's run here weren't blind: the calculation, and our rules for which values count, were refined after results on those cases had been seen, though nothing was fitted to them. With an earlier build of VASP, no larger supercell and the atoms held, a blind test missed our pass mark on 17 donors, whose depths were 0.19 eV from measured ones on average (79% of the mean depth)."}, "values": {"host_band_gap_eV": 5.19, "stable_charges": null, "transition_levels": [{"charges": "+1/0", "above_valence_band_eV": 3.78, "below_conduction_band_eV": 1.41}, {"charges": "0/-1", "above_valence_band_eV": null, "below_conduction_band_eV": null}], "capture_of_a_carrier": {"charge_before": 0, "captures": "hole", "zero_phonon_line_eV": 3.78, "relaxation_energy_eV": 1.12, "mean_phonon_energy_meV": 81, "huang_rhys_factor": 13.9, "classical_barrier_to_nonradiative_capture_eV": 1.57, "emission_peak_if_radiative_eV": 2.66, "emission_width_at_300_K_eV": 0.74}}}}, "agreement": "This defect has no settled list of stable charges in r²SCAN, HSE06 or DD-RSH-CAM, so the functionals aren't compared on those, or on whether it has donor or acceptor levels. The one level that can be compared is (+1/0): HSE06 and DD-RSH-CAM put it 84% and 73% of the way up their gaps, and differ by 11% of the gap. Levels that aren't settled in r²SCAN, HSE06 and DD-RSH-CAM are left out of this comparison, and may differ more. These results aren't independent: the hybrids start from r²SCAN's structures and spins, or from each other's, and try no other charge, and r²SCAN takes HSE06's band edges.", "formation_energy_from_the_elements_in_mid_gap": {"about": "The guest comes from its element at 0 K, and any atom that it replaces returns to its own, so no compound limits their chemical potentials. The Fermi level is in the middle of HSE06's gap, and each method has its own lowest charge there. The elements have r²SCAN's structures and magnetic orders in each method, but for weak moments and moves worth under 0.05 eV, and any change that r²SCAN found in a larger supercell is added in each. Unless it's noted otherwise, the r²SCAN and rev-vdW-DF2 values are VASP's, shifted by our DFT code's difference from it on single points in r²SCAN. The HSE06 value comes from the same code and supercells as its levels, with no dispersion forces. The rev-vdW-DF2 value comes from single points in VASP on r²SCAN's structures and spins, at each charge within 0.5 eV of the lowest in r²SCAN. HSE06's and rev-vdW-DF2's formation energies haven't been checked against measurements. HSE06's value rests on elemental Ti, and a hybrid is poorly suited to a metal with partly filled d bands.", "r²SCAN": {"program": "VASP, shifted towards our DFT code", "charge": 1, "energy_eV": 4.97}, "HSE06": {"program": "our DFT code", "charge": 1, "energy_eV": 5.17, "by_charge_with_fermi_level_at_valence_band_top_eV": {"+1": 3.09, "0": 6.59}}, "rev-vdW-DF2": {"program": "VASP, shifted towards our DFT code", "charge": 1, "energy_eV": 5.12}, "agreement": {"on_the_sign": "they agree", "spread_eV": 0.2, "spread_as_percent_of_the_mean_size": 4}}, "explaining_quantities": {"about": "These are for the first supercell, and the charges that came out stable, except those whose energy is only an estimate. Each functional relaxes from the last one's structure, and stops once it's predicted to gain under 8 meV more (16 in r²SCAN, after its first step), so distances may be a few hundredths of an Å off its own minimum, or still the last one's. One k-point can split bonds that should be equal, by as much as 6% for a soft centre in a narrow gap, and so a splitting of that size doesn't show a real distortion. A guest's move off its site may be false too. Orbitals are Kohn–Sham ones at the supercell's one k-point, which misses the band edges, and count from that functional's own valence-band top with no correction for the cell's charge, so they aren't transition levels. The nearest atoms needn't all be bonded.", "host_band_edges_on_r²SCAN's_structure_with_the_mean_potentials_aligned": {"r²SCAN": {"valence_band_top_eV": 0.0, "conduction_band_bottom_eV": 2.83}, "HSE06": {"valence_band_top_eV": -0.73, "conduction_band_bottom_eV": 3.23}}, "host_static_permittivity_in_r²SCAN_principal_values": [23.8, 46.5, 46.5], "r²SCAN": {"moments_and_shares": "within VASP's atomic spheres", "nearest_atoms_of_the_replaced_atom_Å": {"O": [1.89, 1.89, 1.9, 2.13, 2.14, 2.14]}, "by_charge": {"+1": {"is_settled": false, "nearest_atoms_Å": {"O": [1.98, 1.98, 1.99, 2.01, 2.01, 2.01]}, "guest_off_its_site_Å": 0.13, "largest_move_of_a_host_atom_Å": 0.09, "the_cell's_moment_μB": 0, "highest_filled_orbital": {"eV": -0.14, "percent_on_the_guest": 0}, "lowest_empty_orbital": {"eV": 2.81, "percent_on_the_guest": 0}}, "-1": {"is_settled": false, "nearest_atoms_Å": {"O": [2.12, 2.15, 2.19, 2.19, 2.22, 2.26]}, "guest_off_its_site_Å": 0.14, "largest_move_of_a_host_atom_Å": 0.26, "the_cell's_moment_μB": 0, "highest_filled_orbital": {"eV": 1.81, "percent_on_the_guest": 26}, "lowest_empty_orbital": {"eV": 2.9, "percent_on_the_guest": 0}}}}, "HSE06": {"moments_and_shares": "Hirshfeld's and Voronoi's, in our DFT code", "nearest_atoms_of_the_replaced_atom_Å": {"O": [1.85, 1.85, 1.86, 2.18, 2.19, 2.19]}, "by_charge": {"+1": {"is_settled": false, "nearest_atoms_Å": {"O": [1.97, 1.97, 1.98, 2.02, 2.02, 2.02]}, "guest_off_its_site_Å": 0.17, "largest_move_of_a_host_atom_Å": 0.1, "the_cell's_moment_μB": 0, "highest_filled_orbital": {"eV": -0.18, "percent_on_the_guest": 0}, "lowest_empty_orbital": {"eV": 4.23, "percent_on_the_guest": 0}}, "0": {"is_settled": false, "nearest_atoms_Å": {"O": [1.97, 1.99, 1.99, 1.99, 1.99, 2.02]}, "guest_off_its_site_Å": 0.2, "largest_move_of_a_host_atom_Å": 0.19, "the_cell's_moment_μB": 1, "moment_on_the_guest_μB": 0.0, "highest_filled_orbital": {"eV": 2.52, "percent_on_the_guest": 0}, "lowest_empty_orbital": {"eV": 4.29, "percent_on_the_guest": 1}}, "-1": {"is_settled": false, "nearest_atoms_Å": {"O": [2.04, 2.05, 2.07, 2.35, 2.39, 2.39]}, "guest_off_its_site_Å": 0.19, "largest_move_of_a_host_atom_Å": 0.35, "the_cell's_moment_μB": 0, "highest_filled_orbital": {"eV": 1.95, "percent_on_the_guest": 29}, "lowest_empty_orbital": {"eV": 4.34, "percent_on_the_guest": 0}}}}, "DD-RSH-CAM": {"moments_and_shares": "Hirshfeld's and Voronoi's, in our DFT code", "nearest_atoms_of_the_replaced_atom_Å": {"O": [1.84, 1.84, 1.85, 2.19, 2.2, 2.2]}, "by_charge": {"+1": {"is_settled": false, "nearest_atoms_Å": {"O": [1.97, 1.98, 1.98, 2.01, 2.01, 2.01]}, "guest_off_its_site_Å": 0.18, "largest_move_of_a_host_atom_Å": 0.1, "the_cell's_moment_μB": 0, "highest_filled_orbital": {"eV": -0.19, "percent_on_the_guest": 0}, "lowest_empty_orbital": {"eV": 5.27, "percent_on_the_guest": 0}}, "0": {"is_settled": false, "nearest_atoms_Å": {"O": [1.96, 1.98, 1.98, 1.99, 2.0, 2.03]}, "guest_off_its_site_Å": 0.19, "largest_move_of_a_host_atom_Å": 0.21, "the_cell's_moment_μB": 1, "moment_on_the_guest_μB": 0.0, "highest_filled_orbital": {"eV": 1.91, "percent_on_the_guest": 0}, "lowest_empty_orbital": {"eV": 5.33, "percent_on_the_guest": 1}}, "-1": {"is_settled": false, "nearest_atoms_Å": {"O": [2.02, 2.04, 2.07, 2.38, 2.4, 2.43]}, "guest_off_its_site_Å": 0.19, "largest_move_of_a_host_atom_Å": 0.36, "the_cell's_moment_μB": 0, "highest_filled_orbital": {"eV": 2.08, "percent_on_the_guest": 31}, "lowest_empty_orbital": {"eV": 5.37, "percent_on_the_guest": 0}}}}}, "structure": {"host": {"relaxed_in": "r²SCAN", "relaxed_by": "our DFT code", "cell": {"a": 5.68, "c": 6.994}, "sites": [["Ba", "3a", 0, 0, 0], ["Ti", "3a", 0, 0, 0.4865], ["O", "9b", 0.1634, 0.8366, 0.3496]], "starting_structure": "a measured one from the Crystallography Open Database"}, "defect_in_r²SCAN": {"supercell_vectors_Å": [[-5.68, 6.558, -4.663], [2.84, 8.198, 4.663], [5.68, 6.558, -4.663]], "the_16_nearest_atoms_from_the_guest_by_charge_Å": {"+1, not settled": [["O", -1.41, -0.81, -1.13], ["O", 1.41, -0.82, -1.13], ["O", -0.01, 1.63, -1.13], ["O", 0.0, -1.62, 1.18], ["O", 1.41, 0.81, 1.18], ["O", -1.41, 0.81, 1.18], ["Ba", 0.0, 0.0, 3.5], ["Ba", 2.86, -1.65, 1.14], ["Ba", 0.0, 3.31, 1.13], ["Ba", -2.87, -1.66, 1.14], ["Ba", 2.85, 1.65, -1.21], ["Ba", 0.0, -3.29, -1.21], ["Ba", -2.85, 1.65, -1.21], ["Ba", 0.0, 0.0, -3.54], ["Ti", 2.9, 1.68, 2.25], ["Ti", -2.9, 1.67, 2.25]], "-1, not settled": [["O", 0.02, -1.7, 1.26], ["O", -1.53, -0.9, -1.22], ["O", 1.56, -0.92, -1.22], ["O", -1.51, 0.86, 1.33], ["O", 1.53, 0.9, 1.34], ["O", -0.02, 1.87, -1.28], ["Ba", -2.85, -1.61, 1.13], ["Ba", 0.01, -3.25, -1.21], ["Ba", 2.87, -1.6, 1.15], ["Ba", 0.02, 0.04, 3.49], ["Ba", -2.84, 1.69, -1.2], ["Ba", 0.0, 3.34, 1.12], ["Ba", 2.86, 1.68, -1.21], ["Ba", 0.02, 0.04, -3.54], ["Ti", 0.0, -3.32, 2.29], ["Ti", -2.9, 1.72, 2.25]]}}}, "notes": {"on all the methods": ["Charges from +1 to −1 were calculated, in a supercell of 60 atoms whose images lie 9.8 Å apart. There, at one mean-value k-point, away from Γ, VASP relaxed 29 defect structures with PBEsol, and then, with r²SCAN, the best at each charge that the defect held. A relaxation stops, often at its first step in the second functional, once it is predicted to gain under 4 meV more in the first or 8 meV in the second (16 after its first step), and that gain is counted. One that runs out of steps may have up to 50 meV left. The size correction (after Kumagai and Oba) uses a static permittivity of 24 to 47 by axis. Of the structures in PBEsol, 16 began from random distortions, at charges of +1 and −1, and five of these came to no usable end. Where PBEsol left other forms near the best there, the lowest few were relaxed in r²SCAN too. That stage found no clearly lower state that is counted.", "Only the nearest neighbours are listed, so longer bonds may be left out.", "Every value leaves out spin–orbit coupling, which in r²SCAN hardly changes the host's gap.", "The host was relaxed with its symmetry kept. On a coarser k-mesh that both codes took, VASP's gap with the supercell's PAW files differs from our DFT code's in HSE06 by −0.079 eV (−2.0%), and in DD-RSH-CAM by −0.089 eV (−1.8%). The conduction-band bottom is set by our DFT code's gap, so depths below it from VASP's cells would change by as much against VASP's own.", "DD-RSH-CAM's share of exact exchange comes from the electronic permittivity in r²SCAN, and wasn't made self-consistent. Fitted to the screening in the random-phase approximation on r²SCAN's bands, its inverse range is 1.46 Å⁻¹.", "The search can still miss a lower structure. In 91 settled defects of a random sample, twelve further random starting structures at each charge that they held lowered the least energy at some Fermi level by over 0.1 eV in 11, in r²SCAN's first supercell. The median of those falls was 0.4 eV (17% of the gap), and the largest 1.9 eV. Counting unstable charges too, 27 of 424 states fell by over 0.1 eV. This record's values include no such further random structures.", "To scale any error here, 0.1 eV is 2.5% of this crystal's gap in HSE06. The tests and other runs of ours that the methods' notes cite mostly used earlier builds of the programs."], "on r²SCAN": ["Aligned by the mean electrostatic potential, HSE06's valence-band top lies 0.73 eV below r²SCAN's, and its conduction-band bottom 0.41 eV above r²SCAN's, whose gap is 2.83 eV with the supercell's settings. Unless it is said below, a deep level stays put while those edges move, so its depth changes by that edge's shift.", "With r²SCAN, VASP also relaxed the states that are stable or nearly so in a larger supercell, of 130 atoms whose images lie 12.7 Å apart, and corrected them likewise. That changed their energies by +0.07 eV at +1, +0.07 eV at 0 with the electron trapped and +0.11 eV at −1. The results include those changes, while the structures and the relaxation that follows a capture are the first cell's. Any other charge takes the change of the nearest one that was repeated without a trapped carrier. Counting from the valence-band top, the first cell alone gave (+1/−1) at 3.50 eV. Not all of that is settled.", "At a charge of +1, it has 6 O at 1.98 to 2.01 Å, where Ti had 6 O at 1.87 to 2.16 Å. At a charge of −1, it has 6 O at 2.12 to 2.26 Å, where Ti had 6 O at 1.87 to 2.16 Å.", "The following capture's numbers are only for information, and aren't settled, since the energy of one of its two charges isn't. At a charge of 0 the defect can capture a hole from the valence-band top, which frees 3.64 eV. The atoms then move, by 1.7 amu^½ Å in mass-weighted distance, and give 0.55 eV to phonons, so the emission peaks at 3.10 eV. Of that relaxation, 0.26 eV is the correction for the cell's size, mostly for the ions' polarisation beyond it. The motion and its forces are only those within the cell. By the forces that set off that motion, the phonons' mean energy is 79 meV, and so the Huang–Rhys factor is 7.0. That makes the band 0.49 eV wide at half its height in the cold, and 0.51 eV at 300 K. The two states' parabolas cross 4.4 eV up, which is the classical barrier to capture without light. Any error in HSE06's gap passes into these energies. This capture is at the level (+1/0), 3.64 eV above the valence-band top and 0.31 eV below the conduction-band bottom. That isn't among the levels above, since the state at a charge of 0 misses being stable by 0.12 eV where it comes nearest. In that state the electron traps itself. 63% of its orbital is on one Ti, with 16% in all on two more Ti nearby. The first Ti's 6 bonds to O, of 1.88 to 2.15 Å, change by between −0.07 and +0.20 Å.", "At a charge of −1, but for the move of the conduction-band bottom to HSE06's, electrons are bound hardly more deeply than in the perfect crystal, if at all, and may lie on the host. So that charge isn't counted. The charge 0 misses being stable by 0.12 eV. But its electron is taken to move with the conduction-band bottom from r²SCAN to HSE06, which adds 0.41 eV, while those at −1 aren't, with much the same bonds to the guest. So it may be stable, and its energy and levels aren't settled. Whether a charge more negative than 0 is stable isn't known, since that turns on an energy that this method can't give.", "These numbers aren't settled, and are only for information. The charges that came out stable are +1 and −1. With the Fermi level at the valence-band top, the formation energy came out at 6.64 eV at a charge of 0 and 10.03 eV at −1. A localised carrier's energy is from an orbital of the distorted cell without it, and moves with its band edge from r²SCAN to HSE06. Counted from the valence-band top, the runs put the level (+1/−1) at 3.52 eV.", "In such a compound of Ti, HSE06's gap may be too wide as well as too narrow, and the levels' depths err with it. The edges' error also passes into the formation energies of charged states, and of those with a shallow or localised carrier.", "The formation energies count from the elements at 0 K, and not from a real growth, since a compound that limits that is held out so that predictions can be checked on it. So they don't tell how readily the defect forms, and may be below zero."], "on HSE06": ["Our DFT code then relaxed the perfect cell and three of the defect's structures in HSE06, on the same lattice. The perfect cell's atoms moved by up to 0.04 Å, which gained 0.23 eV, and the defect's structures were given the same moves beforehand. The valence-band top and the gap of 4.16 eV are HSE06's by our DFT code for the crystal's own cell, whose atoms were relaxed likewise, but on a k-mesh and with its symmetry kept. That widened the gap by 0.20 eV.", "The study in r²SCAN has these doubts. At a charge of −1, but for the move of the conduction-band bottom to HSE06's, electrons are bound hardly more deeply than in the perfect crystal, if at all, and may lie on the host. So that charge isn't counted. The charge 0 misses being stable by 0.12 eV. But its electron is taken to move with the conduction-band bottom from r²SCAN to HSE06, which adds 0.41 eV, while those at −1 aren't, with much the same bonds to the guest. So it may be stable, and its energy and levels aren't settled. Whether a charge more negative than 0 is stable isn't known, since that turns on an energy that this method can't give. The hybrid started only from its structures, so a level beside a charge of −1 isn't settled here either.", "At each structure's end our DFT code searched for a lower electronic state, with the net spin free. The atoms were held in that search, so it can miss a state that is lower only once they have moved. For the states that count it found none more than 0.03 eV lower.", "With r²SCAN, VASP also relaxed the states that are stable or nearly so in a larger supercell, of 130 atoms whose images lie 12.7 Å apart, and corrected them likewise. That changed their energies by +0.07 eV at +1, +0.07 eV at 0 and +0.11 eV at −1. HSE06 wasn't run in that cell, and its energies at those charges are given the same changes. Any other charge takes the change of the nearest one that was repeated without a trapped carrier. Where its own electron is spread and not trapped, that state takes the change of the one without it.", "As the Fermi level rises through the gap, the defect's charge seems to go from +1 to 0, then −1. (+1/0) lies 3.49 eV above the valence-band top and 0.66 eV below the conduction-band bottom. (0/−1) isn't settled, and came out 3.53 eV above the valence-band top and 0.63 eV below the conduction-band bottom.", "Counting from the valence-band top, the study from r²SCAN's energies, in HSE06's gap of 3.96 eV on r²SCAN's structure, has (+1/−1) at 3.52 eV. Not all of that study's levels are settled.", "At a charge of +1, it has 6 O at 1.97 to 2.02 Å, where Ti had 6 O at 1.83 to 2.22 Å. At a charge of 0, with one unpaired electron and 79% of the atoms' spin on one Ti, it has 6 O at 1.97 to 2.02 Å, where Ti had 6 O at 1.83 to 2.22 Å. At a charge of −1, it has 6 O at 2.04 to 2.39 Å, where Ti had 6 O at 1.83 to 2.22 Å.", "The defect's own relaxation in HSE06 gained 0.06 eV at +1, 0.20 eV at 0 and 0.11 eV at −1.", "At a charge of 0 the defect can capture a hole from the valence-band top, which frees 3.49 eV. The atoms then move, by 2.2 amu^½ Å in mass-weighted distance, and give 0.94 eV to phonons, so the emission peaks at 2.56 eV. Of that relaxation, 0.23 eV is the correction for the cell's size, mostly for the ions' polarisation beyond it. The motion and its forces are only those within the cell. By the forces that set off that motion, the phonons' mean energy is 80 meV, and so the Huang–Rhys factor is 12. That makes the band 0.64 eV wide at half its height in the cold, and 0.67 eV at 300 K. The two states' parabolas cross 1.7 eV up, which is the classical barrier to capture without light. Any error in HSE06's gap passes into these energies. Stiff modes rule the phonons' mean energy, so the Huang–Rhys factor is a lower bound. This hybrid's light, as it's calculated here, wasn't checked against measurement.", "In such a compound of Ti, HSE06's gap may be too wide as well as too narrow, and the levels' depths err with it."], "on DD-RSH-CAM": ["Our DFT code then relaxed the perfect cell and three of the defect's structures in DD-RSH-CAM, on the same lattice. The perfect cell's atoms moved by up to 0.04 Å, which gained 0.33 eV, and the defect's structures were given the same moves beforehand. The valence-band top and the gap of 5.19 eV are DD-RSH-CAM's by our DFT code for the crystal's own cell, whose atoms were relaxed likewise, but on a k-mesh and with its symmetry kept. That widened the gap by 0.26 eV. DD-RSH-CAM's share of exact exchange falls from 100% at short range to 19% at long range, which is the inverse of the crystal's electronic permittivity, and is half way between at 0.3 Å. Where a band edge is made of d levels whose shell isn't full, DD-RSH-CAM's gap can be far too wide: by 1 to 3 eV in the monoxides from MnO to NiO (Liu et al., 2020, J. Phys.: Condens. Matter 32, 015502). In our tests it is 0.7 eV too wide in TiO₂, whose shell is empty, and in LiCoO₂, whose cobalt has no moment, it is 6.5 eV where HSE06 gives 4.2.", "The study in r²SCAN has these doubts. At a charge of −1, but for the move of the conduction-band bottom to HSE06's, electrons are bound hardly more deeply than in the perfect crystal, if at all, and may lie on the host. So that charge isn't counted. The charge 0 misses being stable by 0.12 eV. But its electron is taken to move with the conduction-band bottom from r²SCAN to HSE06, which adds 0.41 eV, while those at −1 aren't, with much the same bonds to the guest. So it may be stable, and its energy and levels aren't settled. Whether a charge more negative than 0 is stable isn't known, since that turns on an energy that this method can't give. The hybrid started only from its structures, so a level beside a charge of −1 isn't settled here either.", "At each structure's end our DFT code searched for a lower electronic state, with the net spin free. The atoms were held in that search, so it can miss a state that is lower only once they have moved. For the states that count it found none more than 0.03 eV lower.", "With r²SCAN, VASP also relaxed the states that are stable or nearly so in a larger supercell, of 130 atoms whose images lie 12.7 Å apart, and corrected them likewise. That changed their energies by +0.07 eV at +1, +0.07 eV at 0 and +0.11 eV at −1. DD-RSH-CAM wasn't run in that cell, and its energies at those charges are given the same changes. Any other charge takes the change of the nearest one that was repeated without a trapped carrier. Where its own electron is spread and not trapped, that state takes the change of the one without it.", "As the Fermi level rises through the gap, the defect's charge seems to go from +1 to 0, then −1. (+1/0) lies 3.78 eV above the valence-band top and 1.41 eV below the conduction-band bottom. (0/−1) isn't settled, and came out 4.34 eV above the valence-band top and 0.85 eV below the conduction-band bottom.", "Counting from the valence-band top, the study from r²SCAN's energies, in HSE06's gap of 4.0 eV, has (+1/−1) at 3.52 eV. That puts (+1/−1) 0.44 eV below HSE06's conduction-band bottom. Not all of that study's levels are settled.", "At a charge of +1, it has 6 O at 1.97 to 2.01 Å, where Ti had 6 O at 1.82 to 2.22 Å. At a charge of 0, with one unpaired electron and 83% of the atoms' spin on one Ti, it has 6 O at 1.96 to 2.03 Å, where Ti had 6 O at 1.82 to 2.22 Å. At a charge of −1, it has 6 O at 2.02 to 2.43 Å, where Ti had 6 O at 1.82 to 2.22 Å.", "The defect's own relaxation in DD-RSH-CAM gained 0.07 eV at +1, 0.33 eV at 0 and 0.20 eV at −1.", "At a charge of 0 the defect can capture a hole from the valence-band top, which frees 3.78 eV. The atoms then move, by 2.3 amu^½ Å in mass-weighted distance, and give 1.12 eV to phonons, so the emission peaks at 2.66 eV. Of that relaxation, 0.25 eV is the correction for the cell's size, mostly for the ions' polarisation beyond it. The motion and its forces are only those within the cell. By the forces that set off that motion, the phonons' mean energy is 81 meV, and so the Huang–Rhys factor is 14. That makes the band 0.71 eV wide at half its height in the cold, and 0.74 eV at 300 K. The two states' parabolas cross 1.6 eV up, which is the classical barrier to capture without light. Any error in DD-RSH-CAM's gap passes into these energies. Stiff modes rule the phonons' mean energy, so the Huang–Rhys factor is a lower bound. This hybrid's light, as it's calculated here, wasn't checked against measurement."]}, "run_times": ["HSE06 single point, with a search for lower states, in our DFT code, 2 runs (60 atoms): 219 to 247 s each on 8 vCPUs (AMD EPYC, Intel Xeon).", "HSE06 relaxation, with a search for lower states, in our DFT code, 4 runs (60 atoms): 240 to 2,031 s each on 8 vCPUs (AMD EPYC, Intel Xeon).", "HSE06 band edges of the host in our DFT code (5 atoms): 7 s on 16 vCPUs (AMD EPYC).", "HSE06 relaxation of the host's own cell in our DFT code (5 atoms): 13 s on 8 vCPUs (AMD EPYC).", "HSE06 band edges of the host in our DFT code (5 atoms): 16 s on 8 vCPUs (Intel Xeon).", "DD-RSH-CAM single point, with a search for lower states, in our DFT code, 2 runs (60 atoms): 289 to 341 s each on 8 vCPUs (AMD EPYC, Intel Xeon).", "DD-RSH-CAM relaxation, with a search for lower states, in our DFT code, 4 runs (60 atoms): 403 to 3,226 s each on 8 vCPUs (AMD EPYC, Intel Xeon).", "DD-RSH-CAM band edges of the host in our DFT code (5 atoms): 13 s on 16 vCPUs (AMD EPYC).", "DD-RSH-CAM relaxation of the host's own cell in our DFT code (5 atoms): 23 s on 8 vCPUs (AMD EPYC).", "DD-RSH-CAM band edges of the host in our DFT code (5 atoms): 83 s on 8 vCPUs (Intel Xeon).", "HSE06 single point of a reference in our DFT code, 2 runs (2 atoms): 36 to 37 s each on 8 vCPUs (AMD EPYC).", "r²SCAN single point, with a search for lower states, in our DFT code, 3 runs (60 atoms): 25 to 81 s each on 8 vCPUs (AMD EPYC, Intel Xeon).", "r²SCAN single point of a reference in our DFT code, 2 runs (2 atoms): 5 to 6 s each on 8 vCPUs (AMD EPYC)."]}